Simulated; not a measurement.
{"formula": "Sr2SnO4", "space_group": "Cmce", "property": "surface energy and band edges", "of": {"face": "(0 1 0)", "termination": "O, with Sr at 0.20 Å beneath it as cut"}, "method": {"name": "r²SCAN on a slab, with HSE06 for the band edges that are marked so", "program": "dft", "known_error": "In our tests on ten faces, ionisation energies were on average 0.4 eV off in HSE06 and 0.8 in r²SCAN, and up to 1.1 and 1.7 too low (MgO), and seven faces' affinities 0.3 and 0.4 eV off on average, and up to 0.9 and 1.2; the surface energy is untested."}, "notes": ["The band edges are the crystal's own, and leave out the face's states in the gap.", "The cut breaks 12.0 Sr–O (2.41 Å) bonds per nm², for the two new faces together.", "The slab is bare and stoichiometric. A learned potential (PET-OMat) chose its cut and starting positions, from which r²SCAN relaxed it, with its middle held. A reconstruction may have been missed.", "The values leave out spin–orbit coupling.", "The remaining notes are on the crystal's structure and ground state.", "The gap in r²SCAN is typically 20 to 30% too narrow, by our tests."], "structure": {"cell": {"a": 5.718, "b": 12.535, "c": 5.807}, "sites": [["Sr", "8f", 0, 0.1469, 0.4873], ["Sn", "4a", 0, 0, 0], ["O", "8e", 0.25, 0.4833, 0.25], ["O", "8f", 0, 0.1628, 0.0468]], "relaxed_in": "r²SCAN", "starting_structure": "a calculated one from the Materials Project", "slab": {"atoms": 42, "thickness_A": 18.8, "surface_cell": {"a": 5.72, "b": 5.81, "gamma": 90.0}}}, "values": {"surface_energy_J_per_m2": 0.82, "ionisation_energy_eV": 4.54, "electron_affinity_eV": 0.87, "ionisation_energy_hse06_eV": 5.25, "electron_affinity_hse06_eV": 0.64, "gap_at_face_eV": 3.29, "filled_surface_states_above_valence_top_eV": 0.21, "empty_surface_states_below_conduction_bottom_eV": 0.17, "tensile_surface_stress_averaged_over_directions_N_per_m": 1.7, "outer_atoms_move_out_from_slab_middle_A": {"O": 0.01}}, "ground_state": {"method": "r²SCAN", "program": "dft", "energy_above_hull_meV_per_atom": 0, "magnetic_order": "none"}, "run_times": {"this_property": ["The learned potential PET-OMat, screening and relaxations of candidate slabs, 3 runs (at most 128 atoms): from 86 s (1 face) to 6.7 min (13 faces) on 16 vCPUs, summing to 9.8 min.", "r²SCAN relaxation in a fixed cell, 6 runs (9 k-points, cell with vacuum): from 36 s (42 atoms, 3 steps) to 2.6 min (42 atoms, 7 steps) on 16 vCPUs, summing to 8.7 min.", "r²SCAN single point, 9 runs: from 4 s (14 atoms, 4×4×4 k-mesh) to 28 s (28 atoms, 12 k-points, cell with vacuum) on 4 vCPUs (AMD EPYC), summing to 2.2 min.", "r²SCAN single point, 3 runs (42 atoms, cell with vacuum): from 24 s to 70 s (both of those: 12 k-points) on 16 vCPUs, summing to 2.1 min.", "r²SCAN single point with band energies, 3 runs (42 atoms, cell with vacuum): from 84 s (12 k-points, bands at 29 k-points) to 2.6 min (12 k-points, bands at 22 k-points) on 16 vCPUs, summing to 5.5 min.", "r²SCAN single point with band energies (14 atoms, 36 k-points, bands at 1 k-point): 4 s on 4 vCPUs (AMD EPYC).", "HSE06 single point with band energies (14 atoms, 36 k-points, bands at 1 k-point): 21 s on 16 vCPUs (AMD EPYC).", "HSE06 single point, 3 runs (28 atoms, cell with vacuum): from 4.3 min (9 k-points) to 4.7 min (6 k-points) on 16 vCPUs, summing to 14 min.", "Together these used 11 vCPU-hours.", "These runs were for 3 cuts of its faces together."]}}